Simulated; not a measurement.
{"material": "amorphous Al₇₈Hf₁₂Sr₁₀ oxide", "nominal_atomic_percent": {"Al": 31.08, "Hf": 4.78, "O": 60.16, "Sr": 3.98}, "how_its_cells_were_made": "The learned potential PET-MAD-S 1.6 cooled 6 melts of about 103 atoms (starting temperature 3000 to 3500 K) at 66 to 77 K/ps, with its pressure corrected to DFT's, to 45% of their starting temperature, and then to 300 K in a few ps. VASP, in r²SCAN+rVV10 without spin, then relaxed each glass's atoms and volume at 0 K. Springs kept the hot anions from pairing. So fast a quench leaves more disorder than a real glass has, and the composition may really crystallise or unmix.", "cell": "Number 6 of 6. One cell's values scatter about the glass's.", "atoms_in_the_cell": {"Al": 32, "Hf": 5, "O": 62, "Sr": 4}, "structure": {"method": "A learned potential's quench, last relaxed in r²SCAN+rVV10 by our DFT code.", "cubic_cell_side_angstrom": 10.725, "positions_angstrom": {"Al": [[8.81, 4.53, 6.24], [1.16, 9.4, 10.66], [9.35, 4.48, 0.71], [8.69, 9.32, 10.31], [5.26, 7.19, 6.32], [4.59, 1.66, 8.06], [6.83, 7.54, 3.92], [1.87, 1.51, 9.42], [9.12, 2.72, 2.98], [4.35, 6.37, 0.38], [5.83, 4.02, 6.4], [4.02, 0.79, 0.37], [6.55, 3.34, 1.46], [2.88, 10.29, 3.0], [1.18, 7.67, 3.14], [5.01, 4.99, 3.7], [1.63, 4.78, 3.64], [6.65, 2.37, 4.59], [8.89, 6.9, 8.72], [7.57, 6.56, 0.98], [5.3, 10.14, 4.45], [9.49, 8.03, 5.42], [6.17, 6.39, 8.7], [0.96, 7.12, 8.31], [2.89, 8.03, 5.38], [2.72, 0.31, 5.91], [0.56, 5.85, 5.84], [6.54, 0.91, 9.93], [3.37, 3.9, 1.9], [9.58, 6.1, 2.95], [1.65, 1.89, 1.78], [0.24, 2.57, 5.61]], "Hf": [[5.54, 8.93, 1.18], [10.59, 4.2, 8.69], [1.08, 6.23, 0.42], [9.8, 1.33, 10.46], [0.33, 9.98, 7.24]], "O": [[1.04, 5.5, 7.47], [4.94, 5.69, 9.64], [4.01, 8.09, 0.24], [4.2, 10.4, 1.87], [8.9, 8.68, 8.67], [7.57, 4.62, 0.86], [0.31, 4.45, 0.05], [5.95, 5.61, 7.07], [9.19, 3.17, 9.91], [9.82, 2.04, 4.39], [10.2, 7.99, 3.73], [1.22, 8.17, 1.28], [10.67, 7.62, 6.75], [2.58, 8.66, 3.62], [1.15, 1.1, 6.04], [2.01, 9.4, 6.2], [9.42, 1.6, 1.67], [3.32, 4.99, 3.47], [5.34, 3.6, 4.73], [9.61, 9.82, 5.88], [7.33, 2.7, 3.01], [3.68, 1.83, 9.57], [7.72, 8.0, 5.37], [9.49, 6.33, 1.06], [1.65, 6.76, 4.79], [1.1, 8.85, 8.86], [6.22, 1.12, 8.25], [9.58, 4.3, 2.53], [7.54, 6.55, 9.77], [5.57, 6.44, 4.56], [3.63, 0.42, 7.34], [9.6, 5.73, 5.07], [9.98, 3.33, 6.87], [6.09, 9.05, 3.24], [0.28, 0.67, 8.71], [1.03, 4.15, 5.15], [7.87, 6.63, 2.89], [6.41, 0.68, 4.95], [3.68, 0.27, 4.43], [2.98, 5.32, 0.87], [0.77, 6.0, 2.62], [10.44, 6.48, 9.41], [2.46, 10.59, 10.41], [6.12, 2.02, 0.45], [1.64, 3.42, 2.54], [7.57, 8.58, 0.71], [5.78, 6.81, 1.39], [3.39, 2.14, 1.42], [3.51, 6.99, 6.7], [2.2, 6.68, 9.52], [8.81, 5.49, 7.68], [1.46, 3.07, 8.59], [4.76, 8.81, 5.52], [8.13, 0.23, 9.92], [10.22, 9.94, 0.27], [5.16, 4.18, 2.1], [0.95, 1.84, 0.2], [7.46, 3.44, 5.89], [5.92, 7.95, 7.87], [5.36, 10.37, 10.38], [1.41, 0.39, 2.65], [4.66, 3.16, 7.26]], "Sr": [[3.75, 8.94, 8.69], [7.29, 9.94, 7.07], [3.24, 4.79, 8.25], [9.86, 10.47, 3.28]]}}, "density": {"method": "The volume that VASP's r²SCAN+rVV10 gave after the learned potential's quench.", "known_error": "It was 4% from the measured density (root mean square) in 45 oxide glasses and dense films.", "g_per_cm3": 4.17}, "thermal_conductivity": {"method": "Calculated by the harmonic theory of Allen and Feldman, in r²SCAN+rVV10 without spin, by our plane-wave PAW DFT code. That relaxed the cell's atoms again at its volume, to 0.003 eV/Å, and found its force constants by perturbation theory, at 500 eV and Γ. They were interpolated to 4×4×4 wavevectors, with the long-ranged forces of the Born charges. A mode's diffusivity sums its couplings to the others by the heat flux, and we gave that sum's delta function a Gaussian's standard deviation of 1.4 meV, which is four spacings of the lower half of the modes. The modes have Bose–Einstein statistics, and the structure is frozen at every temperature. Anharmonicity, the long free paths of sound waves, any electrons' heat and a film's interfaces are left out.", "known_error": "It usually reads low, and it failed its check on films. For about 55 bulk oxide glasses at room temperature, it gave a median 0.8 of the measured value, and 0.65 to 1.1 for eight in ten. About a quarter of those were measured as diffusivities, which we multiplied by our own heat capacities. For 19 oxide and nitride films the median was 0.8 too, but that range was 0.5 to 1.6, and it predicted the changes between one laboratory's films no better than assuming none. In–Zn and In–Ga–Zn oxides read 0.45 to 0.75, and no oxide of Hf or Zr could be checked. Other temperatures are nearly unchecked, and the cold values can be much lower still, as Si₃N₄'s was at 100 K.", "at_300_k_w_per_m_k": 1.04, "along_x_y_and_z_at_300_k_w_per_m_k": [1.06, 1.02, 1.04], "by_temperature_w_per_m_k": {"100 K": 0.431, "150 K": 0.652, "200 K": 0.821, "250 K": 0.946, "300 K": 1.04, "400 K": 1.16, "500 K": 1.23, "600 K": 1.27}}, "dielectric_response": {"method": "Perturbation theory in r²SCAN+rVV10 by our DFT code, on a shifted 2×2×2 mesh, with the ions' part from the harmonic modes at Γ. One soft mode can dominate that part in a cell.", "known_error": "These weren't themselves checked against measurements. In 356 oxide cells both constants were a median 2% above those of a method in VASP, whose static constant erred by about 25% against measured oxides. That one was 1.6 to 1.8 times too high for five of nine films with much La or Zr, and only 0.4 to 0.6 of the four highest measured constants, those of Nb₂O₅, SrTa₂O₆, LaLuO₃ and a bismuth borate.", "electronic_dielectric_constant": 2.97, "static_dielectric_constant": 11.0, "mean_born_charges_e": {"Al": 2.74, "Hf": 4.41, "O": -1.93, "Sr": 2.48}}, "run_times": ["r²SCAN+rVV10 relaxation, perturbation theory with a field and Allen–Feldman sums in our DFT code (103 atoms): 464 s on 16 vCPUs (AMD EPYC)."]}